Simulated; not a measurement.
{"formula": "NaCu2HgF8", "space_group": "I422", "property": "electric field gradients and quadrupole couplings", "method": {"name": "r²SCAN", "program": "dft", "known_error": "These runs use the DFT code's usual PAW data, as the ground state did."}, "notes": ["The gradients are for atoms at rest. Vzz is the tensor's principal value of largest size. A coupling is the size of eQVzz/h, for the isotope's tabulated quadrupole moment Q (Stone, IAEA, INDC(NDS)-0833, 2021).", "Spin–orbit coupling is left out, which can move the gradients at and beside Hg. In our tests it moved some heavy elements' by next to nothing, and Bi's in Bi₂Se₃ by over half.", "We haven't compared a gradient at Hg with measurement, so the known error doesn't cover it.", "The gradients are those of the magnetic state, whose order, uneven filling of the orbitals or slight distortion can give a site a gradient or an asymmetry that the structure's symmetry forbids. Where it makes a site's atoms differ, the largest is given. An NQR line leaves out the hyperfine field of that order, which would split it.", "The remaining notes are on the crystal's structure and ground state.", "Without a U, r²SCAN can turn an insulating oxide or halide with moments into a metal.", "r²SCAN can give a metal moments that are too large, or that the real one lacks, and can choose the wrong order."], "caution": "Some of these results are doubtful; see the notes after them.", "values": {"sites": {"Na": {"Vzz_1e21_V_per_m2": 0.3, "asymmetry": 0.0, "isotope": "23Na", "quadrupole_coupling_size_MHz": 0.75, "highest_NQR_line_MHz": 0.375}, "Cu": {"Vzz_1e21_V_per_m2": -18.6, "asymmetry": 0.03, "isotope": "63Cu", "quadrupole_coupling_size_MHz": 99.1, "highest_NQR_line_MHz": 49.6}, "Hg": {"Vzz_1e21_V_per_m2": 4.05, "asymmetry": 0.0, "Vzz_axis": "along c", "isotope": "201Hg", "quadrupole_coupling_size_MHz": 37.9, "highest_NQR_line_MHz": 19.0}, "F": {"Vzz_1e21_V_per_m2": 14.5, "asymmetry": 0.42}}}, "structure": {"cell": {"a": 5.401, "c": 10.186}, "sites": [["Na", "2a", 0, 0, 0], ["Cu", "4d", 0, 0.5, 0.25], ["Hg", "2b", 0, 0, 0.5], ["F", "16k", 0.1707, 0.3279, 0.6259]], "relaxed_in": "r²SCAN", "starting_structure": "a calculated one, made by putting other elements into a structure from the Materials Project or the Crystallography Open Database and relaxing it with the learned potential PET-OMat"}, "ground_state": {"method": "r²SCAN", "program": "dft", "energy_above_hull_meV_per_atom": 31, "magnetic_order": "ferromagnetic"}, "notes_on_the_results": {"notes": ["At Na, Cu and F, a coarser mesh of k-points may change the gradient by up to a quarter, or by 0.04 × 10²¹ V/m² where it is small.", "The remaining notes are on the crystal's structure and ground state.", "The ground state's Fermi level lies about 0.2 eV above a gap of about 0.6 eV, with 1 electron between them for every 12 atoms, and about 0.3 eV below a gap of about 0.9 eV, with 1 hole between them for every 12 atoms."]}, "run_times": {"this_property": ["r²SCAN single point with electric field gradients (12 atoms, 1,600 k-points, spin-polarised): 4.5 min on 4 vCPUs (Intel Xeon).", "r²SCAN single point with electric field gradients on a coarser k-mesh as a check (12 atoms, 600 k-points, spin-polarised): 2.4 min on 4 vCPUs (Intel Xeon).", "Together these used 28 vCPU-minutes."]}}